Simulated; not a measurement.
{"title": "HCl breaking the last Ge–Ge back bond of (*Ge)GeH₂Cl, on Ge(111), with one H on each top Ge atom", "sort": "cleavage of the last back bond", "process": "chemical etching, by neutral molecules or atoms in a vacuum, with no ions, light or solvent", "equation": "(*Ge)GeH₂Cl + HCl(g) → *GeH + GeH₂Cl₂(g)", "notation": "A star marks an atom that is bound to the rest of the solid, a dot a dangling bond, and (g) one molecule or atom in the gas.", "surface": "Ge(111), with one H on each top Ge atom. In place of one H, a further Ge atom with H, H and Cl was bound to the surface.", "molecules": ["HCl, hydrogen chloride"], "series": [{"series": "A molecule breaks one of a surface atom's bonds (the proton's relay: none; the surface: Ge(111), with one H on each top Ge atom; the site: 1; the bond: to *Ge (a back bond); the atom's end groups: H₂Cl; the atom's bonds to the solid: 1; the added atom: Ge)", "what_changes": "the etchant", "here": "HCl"}, {"series": "A molecule breaks one of a surface atom's bonds (the etchant: HCl; the proton's relay: none; the surface: Ge(111), with one H on each top Ge atom; the site: 1; the bond: to *Ge (a back bond); the atom's bonds to the solid: 1; the added atom: Ge)", "what_changes": "the atom's end groups", "here": "H₂Cl"}, {"series": "A molecule breaks one of a surface atom's bonds (the etchant: HX; the proton's relay: none; the surface: Ge(111), with one H on each top Ge atom; the site: 1; the bond: to *Ge (a back bond); the atom's end groups: H₂X; the atom's bonds to the solid: 1; the added atom: Ge)", "what_changes": "the halogen X", "here": "Cl"}], "method": {"slab": "The slab was cut from the bulk crystal, with 3 bilayers and an H-capped back. The lowest bilayer and its H are held. For this record DFT relaxed all but the 27 held atoms of the slab's 75 (Ge₅₅H₁₉Cl), in a periodic cell of 12.00 by 12.00 Å at 120° (1.25 nm²) that is 27.5 Å high. The cell's sides and the held atoms' places were set beforehand, with our DFT code, another plane-wave PAW code.", "dft": "Plane-wave PAW DFT in VASP 6.6.1, with a cutoff of 500 eV, a 2×2 mesh of k-points shifted from Γ by 0.5 and 0.5 of a step, Gaussian smearing of 0.01 eV and a dipole correction. Each gas is one molecule in a box, at the same cutoff. The PAW datasets are VASP's Cl_h, Ge_GW, Ge_d and H_GW, whose projectors are applied in real space on slabs. Of an element's two, the one with the d shell as valence is for its atoms in the bonds that the search named, those that leave, those bound to N, O or F before the step, and a gas's. Structures were converged on r²SCAN+rVV10's own forces, to 0.045 eV/Å unless a doubt says otherwise, by our optimiser, in which a learned potential only chooses the next point. Each energy is then a single point from a fresh start, with its total moment held at a whole number. Where a closed shell on a slab had orbitals that polarise easily, or a narrow gap, a start with opposed moments was tried too, and a triplet if that won, if the gap was narrow or, in r²SCAN+rVV10, if one atom had filled and empty levels close together. A molecule with a small gap was tried at other total moments. Other methods began from r²SCAN+rVV10's moments, and on a slab kept an open shell's total. The lowest state is given, and that search can miss a lower one. The values in HSE06-D3(BJ), rev-vdW-DF2 and RPBE are such single points on r²SCAN+rVV10's structures, and not those methods' own minima or saddles. RPBE has no dispersion term, so can put a state that dispersion binds, as it does a large adsorbed molecule, far too high. Short launches in RPBE start each run, seed its spins, and print the charges of r²SCAN+rVV10's orbitals, which they then hold still. Their energies and forces, of which VASP can warn, aren't used. HSE06's exact exchange is on VASP's coarser grid (PRECFOCK = Fast), which by an estimate puts about 1% of such cases off by 0.02 to 0.05 eV, or over 10% of a small value.", "search": "Paths were searched with the potential PET-MAD (PET-MAD-S 1.6, learned from r²SCAN without spin), with D3(BJ) added. From 1 choice of reacting atoms it relaxed 99 poses with the bonds half made, tried to climb from 5 of them to saddles, and drove the bonds from 10 other starts, and found 10 paths, repeats included. 3 of the lowest paths were then tried in DFT. The record gives one that runs downhill from the gas if there is one, and otherwise the lowest, preferring those without side reactions. Each saddle has a negative curvature in DFT, and was followed down on both sides. A lower path, or another reaction altogether, may exist. Any barrier between the gas and the path's start wasn't searched for in DFT. Beside those counts, a second search from 24 new starts, with another learned potential, offered DFT two further paths. The path that is given came from it. The lowest product was also sought by a second search, from new starts.", "clusters": "A value “on a cluster” is the slab's in HSE06-D3(BJ), plus the named method's less HSE06-D3(BJ)'s on H12Cl2Ge5, which is cut from each structure around the reacting atoms, with H on its 9 cut bonds. A gas is its own cluster. Those runs are PySCF's, all-electron and scalar-relativistic (X2C), with density fitting and no counterpoise correction. The functionals are in x2c-TZVPPall with added diffuse functions, and the VV10 and rVV10 terms are evaluated on densities that were converged without them. CCSD(T) is on restricted Hartree–Fock orbitals in x2c-TZVPPall, with a frozen core, and without the empty natural orbitals that MP2 and HSE06 hardly fill. MP2 adds those orbitals and the step to x2c-QZVPPall with diffuse functions, without extrapolating. Whatever the cluster leaves out, such as most of a molecule's binding by dispersion, stays the hybrid's. As a test of the cut, the change from r²SCAN+rVV10 to HSE06-D3(BJ) in the barrier differs by 0.01 eV between cluster and slab, or 0% of that value. In six steps of deposition, ωB97M-V's values on a cluster lay a mean 0.07 eV (6%) from its values on the whole slab in our DFT code, mostly binding more, and 0.19 eV (25%) for one adsorption.", "zero_point_terms": "They are harmonic, from the vibrations of 10 atoms at and around the reacting bonds, with all the others held. DFT's are from central differences of 0.03 Å, which soften the turning of an X–H, so that a free H₂'s or HF's reads up to about 200i cm⁻¹. "}, "known_errors": ["Where 17 saddles from the same search were set against experiments, mostly for small molecules on silicon and metals, r²SCAN+rVV10's energy from the gas was off by 0.38 eV on average (70% of their mean size), and too low in 16. Against seven measured activation energies of eliminations from silanes, halodisilanes and germanes in the gas, r²SCAN+rVV10 with zero-point terms was off by 0.18 eV on average (8%), and missed our mark on the changes between like reactions (0.28 eV off, or about 100% of their mean size). On those molecules ωB97M-V (7%) and CCSD(T) (5%) met our marks. The highest step of one atom's removal didn't predict the measured activation energies of eight whole etches of Si and SiO₂, and missed our mark. Three of those, all by halogens or their atoms, had a stage for which no path to a stable product was found, and the other five were off by 0.8 eV on average (about 80%). These checks, and any counts of repeated searches, are from calculations in our DFT code, another code. The quickest 26 of 28 steps that were searched afresh in both codes had the same sort of outcome, though in one a search found only a part of the path. Their r²SCAN+rVV10 barriers and other energies differed by a mean 0.018 eV (under 2%), and by at most 0.05 eV but for two reaction energies (0.13 and 0.28 eV), whose searches probably found different products. The other 2 weren't compared.", "In a random 44 steps with a whole barrier, a harder search from another seed moved that by a mean 0.04 eV (3%), and lowered no highest saddle by over 0.05 eV, but in two it found only a barrier 0.3 or 0.5 eV (5 or 48%) higher. Of eight with a partial or stray path, it lowered one by 1.05 eV (75% of those barriers' mean). Of 11 with no barrier, it gave a saddle in one. ", "Energies are electronic ones, extrapolated to no smearing, with no zero-point, thermal or entropy terms and no spin–orbit coupling. They hold for this slab and coverage, and the slab's size wasn't varied for this case."], "reacting_bonds": {"mechanism_searched": "The reacting Ge atom gains Cl, and the Ge atom from which it parts gains H.", "site_and_mechanism": "directly", "bonds_to_form": ["Ge72–Cl76", "Ge46–H77"], "bonds_to_break": ["Cl76–H77", "Ge72–Ge46"]}, "outcome": "One saddle was found on the path.", "values": [{"quantity": "barrier", "definition": "The energy of the saddle less that of the path's start.", "eV": {"r²SCAN+rVV10": 1.71, "CCSD(T) on a cluster": 2.01, "HSE06-D3(BJ)": 1.83, "rev-vdW-DF2": 1.6, "RPBE": 1.9, "ωB97M-V on a cluster": 1.91}, "agreement": "The slab's 3 methods with dispersion span 0.23 eV, or 13% of r²SCAN+rVV10's value.", "zero_point_term_to_add_eV": {"r²SCAN+rVV10": -0.05}}, {"quantity": "saddle's energy from the gas", "definition": "The energy of the saddle less that of the reactants apart. It's negative where the saddle lies below the gas's level.", "eV": {"r²SCAN+rVV10": 1.46, "CCSD(T) on a cluster": 1.79, "HSE06-D3(BJ)": 1.56, "rev-vdW-DF2": 1.35, "RPBE": 1.9, "ωB97M-V on a cluster": 1.67}, "agreement": "The slab's 3 methods with dispersion agree on the sign, and span 0.21 eV, or 14% of r²SCAN+rVV10's value. RPBE, without dispersion, has the same sign as r²SCAN+rVV10.", "zero_point_term_to_add_eV": {"r²SCAN+rVV10": -0.02}}, {"quantity": "reverse barrier", "definition": "The energy of the saddle less that of the path's end.", "eV": {"r²SCAN+rVV10": 1.72, "CCSD(T) on a cluster": 1.98, "HSE06-D3(BJ)": 1.74, "rev-vdW-DF2": 1.56, "RPBE": 2.09, "ωB97M-V on a cluster": 1.93}, "agreement": "The slab's 3 methods with dispersion span 0.18 eV, or 10% of r²SCAN+rVV10's value.", "zero_point_term_to_add_eV": {"r²SCAN+rVV10": -0.07}}, {"quantity": "adsorption energy", "definition": "The energy of the path's start less that of the reactants apart. It's negative where the gas binds, before it reacts. Only places near the reacting sites were searched.", "eV": {"r²SCAN+rVV10": -0.25, "CCSD(T) on a cluster": -0.22, "HSE06-D3(BJ)": -0.27, "rev-vdW-DF2": -0.25, "RPBE": 0.0, "ωB97M-V on a cluster": -0.23}, "agreement": "The slab's 3 methods with dispersion agree on the sign, and span 0.02 eV, or 8% of r²SCAN+rVV10's value.", "zero_point_term_to_add_eV": {"r²SCAN+rVV10": 0.04}}, {"quantity": "reaction energy", "definition": "The energy of the products apart less that of the reactants apart. It's negative where the step releases energy. The surface after was relaxed from this path's end, and may not be in its lowest form.", "eV": {"r²SCAN+rVV10": -0.03, "CCSD(T) on a cluster": 0.12, "HSE06-D3(BJ)": 0.17, "rev-vdW-DF2": 0.03, "RPBE": -0.31, "ωB97M-V on a cluster": 0.07}, "agreement": "The slab's 3 methods with dispersion lie on both sides of zero, and span 0.20 eV.", "zero_point_term_to_add_eV": {"r²SCAN+rVV10": 0.05}}, {"quantity": "reaction energy before anything leaves", "definition": "The energy of the path's end less that of the reactants apart.", "eV": {"r²SCAN+rVV10": -0.25, "CCSD(T) on a cluster": -0.19, "HSE06-D3(BJ)": -0.18, "rev-vdW-DF2": -0.21, "RPBE": -0.19, "ωB97M-V on a cluster": -0.25}, "agreement": "The slab's 3 methods with dispersion agree on the sign, and span 0.07 eV, or 28% of r²SCAN+rVV10's value. RPBE, without dispersion, has the same sign as r²SCAN+rVV10.", "zero_point_term_to_add_eV": {"r²SCAN+rVV10": 0.05}}, {"quantity": "desorption energy of what leaves", "definition": "The energy of the products apart less that of the path's end. It includes the surface's relaxation afterwards, and no barrier to it was searched for.", "eV": {"r²SCAN+rVV10": 0.23, "CCSD(T) on a cluster": 0.31, "HSE06-D3(BJ)": 0.35, "rev-vdW-DF2": 0.25, "RPBE": -0.12, "ωB97M-V on a cluster": 0.32}, "agreement": "The slab's 3 methods with dispersion agree on the sign, and span 0.12 eV, or 52% of r²SCAN+rVV10's value. RPBE, without dispersion, has the opposite sign to r²SCAN+rVV10.", "zero_point_term_to_add_eV": {"r²SCAN+rVV10": -0.01}}], "rate_constants": {"about": "log₁₀ of rates in s⁻¹ over one saddle at one site, by harmonic transition-state theory. Each takes its method's energies, and r²SCAN+rVV10's quantum vibrations of the atoms that the zero-point terms cover, with those under 50 cm⁻¹ raised to that. The spread is that of the methods with dispersion. It isn't the whole error, since tunnelling, other paths, anharmonic motion and the other atoms' entropy are left out. None is given where a barrier is too low for the theory, or from a molecule that the method binds by under 3kT. They haven't been checked against measurements, and aren't rates of growth or etching.", "tables": [{"of": "From the gas over the saddle. It's for a free site and an ideal gas at 1 Torr, and holds while adsorbed molecules mostly desorb again. None is given where they would mostly fill the site.", "rates": [{"celsius": 25, "log10_per_second": {"r²SCAN+rVV10": -21.3, "CCSD(T) on a cluster": -26.9, "HSE06-D3(BJ)": -22.9, "rev-vdW-DF2": -19.4, "RPBE": -28.7, "ωB97M-V on a cluster": -24.9}, "spread_in_decades": 7.5}, {"celsius": 250, "log10_per_second": {"r²SCAN+rVV10": -10.8, "CCSD(T) on a cluster": -14.0, "HSE06-D3(BJ)": -11.7, "rev-vdW-DF2": -9.7, "RPBE": -15.0, "ωB97M-V on a cluster": -12.9}, "spread_in_decades": 4.3}, {"celsius": 600, "log10_per_second": {"r²SCAN+rVV10": -5.1, "CCSD(T) on a cluster": -7.0, "HSE06-D3(BJ)": -5.6, "rev-vdW-DF2": -4.4, "RPBE": -7.6, "ωB97M-V on a cluster": -6.3}, "spread_in_decades": 2.6}]}, {"of": "From the path's start over the saddle. The molecule can desorb instead, so this doesn't rank gases by how readily they react.", "rates": [{"celsius": 25, "log10_per_second": {"r²SCAN+rVV10": -15.5, "CCSD(T) on a cluster": -20.6, "HSE06-D3(BJ)": -17.6, "rev-vdW-DF2": -13.7, "RPBE": null, "ωB97M-V on a cluster": -18.9}, "spread_in_decades": 6.9}, {"celsius": 250, "log10_per_second": {"r²SCAN+rVV10": -3.6, "CCSD(T) on a cluster": -6.4, "HSE06-D3(BJ)": -4.7, "rev-vdW-DF2": -2.5, "RPBE": null, "ωB97M-V on a cluster": -5.5}, "spread_in_decades": 3.9}, {"celsius": 600, "log10_per_second": {"r²SCAN+rVV10": null, "CCSD(T) on a cluster": null, "HSE06-D3(BJ)": 2.1, "rev-vdW-DF2": null, "RPBE": null, "ωB97M-V on a cluster": null}}]}, {"of": "Backwards from the path's end over the saddle. The molecule can desorb instead, so this doesn't rank gases by how readily they react.", "rates": [{"celsius": 25, "log10_per_second": {"r²SCAN+rVV10": -15.1, "CCSD(T) on a cluster": -19.5, "HSE06-D3(BJ)": -15.4, "rev-vdW-DF2": -12.4, "RPBE": null, "ωB97M-V on a cluster": -18.7}, "spread_in_decades": 7.1}, {"celsius": 250, "log10_per_second": {"r²SCAN+rVV10": -3.0, "CCSD(T) on a cluster": -5.5, "HSE06-D3(BJ)": -3.2, "rev-vdW-DF2": -1.5, "RPBE": null, "ωB97M-V on a cluster": -5.0}, "spread_in_decades": 4.0}, {"celsius": 600, "log10_per_second": {"r²SCAN+rVV10": null, "CCSD(T) on a cluster": 2.0, "HSE06-D3(BJ)": 3.4, "rev-vdW-DF2": 4.4, "RPBE": null, "ωB97M-V on a cluster": 2.3}}]}]}, "notes": ["A separate search over sites and conformers found no product of this equation alone that lies more than 0.05 eV below this path's."], "states": {"about": "All of these are r²SCAN+rVV10's, unless a key names another method. An atom's number is its place in the cell, and a bonded neighbour is any atom within about 1.3 times the sum of the covalent radii, which at a saddle can be a mere contact. Energies count from the surface before the step, with any arriving gas far away. An imaginary wavenumber is from DFT's curvature along a direction that the optimiser's model gave, so its size is roughly a lower limit. Stiff vibrations are the harmonic ones above 1300 cm⁻¹, of the atoms around the reacting bonds alone. A slab's gap and edges are those of the whole thin slab at its k-points, surface states and underside included, so they aren't the material's own. Those points omit Γ, so they can overstate even the slab's gap, and serve only to compare states. Where a molecule has no bound empty level, its LUMO is a state of its box. The dipole is the whole cell's, and is positive where its positive end is on top. Bader's charges are left out where their basins were doubtful, and on a slab with covalent bonds between like atoms, where their signs can mislead. Hirshfeld's are on another scale, and are usually several times smaller. ", "in_order": [{"state": "the surface before the step", "is": "a minimum", "lengths_Å": {"Ge72–Ge46": 2.42}, "stiff_vibrations_per_cm": [2106, 2128], "bonded_neighbours_Å": {"Ge46": "Ge72 2.42, Ge39 2.44, Ge40 2.44, Ge37 2.44", "Ge72": "H73 1.53, H74 1.53, Cl75 2.18, Ge46 2.42"}, "hirshfeld_charges_e": {"Ge46": 0.0, "Ge72": 0.23}, "gap_eV": {"r²SCAN+rVV10": 1.49, "HSE06-D3(BJ)": 1.82}, "band_edges_from_the_vacuum_eV": {"r²SCAN+rVV10": {"highest_filled": -4.93, "lowest_empty": -3.44}, "HSE06-D3(BJ)": {"highest_filled": -5.11, "lowest_empty": -3.29}}, "dipole_e_Å": -0.17}, {"state": "the arriving gas", "is": "a molecule of HCl", "lengths_Å": {"Cl76–H77": 1.28}, "stiff_vibrations_per_cm": [2979], "bonded_neighbours_Å": {"Cl76": "H77 1.28", "H77": "Cl76 1.28"}, "hirshfeld_charges_e": {"Cl76": -0.11, "H77": 0.11}, "homo_lumo_gap_eV": {"r²SCAN+rVV10": 7.79, "HSE06-D3(BJ)": 8.3}}, {"state": "the path's start", "is": "a minimum", "energy_eV": -0.25, "lengths_Å": {"Ge72–Cl76": 4.37, "Ge46–H77": 4.76, "Cl76–H77": 1.29, "Ge72–Ge46": 2.43}, "stiff_vibrations_per_cm": [2104, 2130, 2721], "bonded_neighbours_Å": {"Ge46": "Ge72 2.43, Ge40 2.44, Ge39 2.44, Ge37 2.44", "Ge72": "H73 1.53, H74 1.53, Cl75 2.20, Ge46 2.43", "Cl76": "H77 1.29", "H77": "Cl76 1.29"}, "hirshfeld_charges_e": {"Ge46": 0.0, "Ge72": 0.24, "Cl76": -0.1, "H77": 0.06}, "gap_eV": {"r²SCAN+rVV10": 1.47, "HSE06-D3(BJ)": 1.81}, "dipole_e_Å": -0.25}, {"state": "the saddle", "is": "a saddle", "energy_eV": 1.46, "lengths_Å": {"Ge72–Cl76": 3.06, "Ge46–H77": 1.79, "Cl76–H77": 2.03, "Ge72–Ge46": 3.01}, "angles_deg": {"H77–Cl76–Ge72": 30, "Ge46–Ge72–Cl76": 69, "Cl76–H77–Ge46": 127, "Ge72–Ge46–H77": 28}, "imaginary_wavenumber_per_cm": 288, "stiff_vibrations_per_cm": [1543, 2122, 2191], "bonded_neighbours_Å": {"Ge46": "H77 1.79, Ge39 2.44, Ge40 2.44, Ge37 2.44, Ge72 3.01", "Ge72": "H74 1.52, H73 1.53, H77 1.66, Cl75 2.13, Ge46 3.01", "Cl76": "none", "H77": "Ge72 1.66, Ge46 1.79"}, "hirshfeld_charges_e": {"Ge46": 0.09, "Ge72": 0.34, "Cl76": -0.32, "H77": -0.05}, "gap_eV": {"r²SCAN+rVV10": 1.2, "HSE06-D3(BJ)": 1.59}, "dipole_e_Å": -0.39}, {"state": "the path's end", "is": "a minimum", "energy_eV": -0.25, "lengths_Å": {"Ge72–Cl76": 2.14, "Ge46–H77": 1.54, "Cl76–H77": 3.06, "Ge72–Ge46": 4.44}, "stiff_vibrations_per_cm": [2090, 2165, 2190], "bonded_neighbours_Å": {"Ge46": "H77 1.54, Ge39 2.43, Ge40 2.43, Ge37 2.44", "Ge72": "H74 1.52, H73 1.52, Cl75 2.14, Cl76 2.14", "Cl76": "Ge72 2.14", "H77": "Ge46 1.54"}, "hirshfeld_charges_e": {"Ge46": 0.05, "Ge72": 0.37, "Cl76": -0.12, "H77": -0.08}, "gap_eV": {"r²SCAN+rVV10": 1.48, "HSE06-D3(BJ)": 1.82}, "dipole_e_Å": 0.17}, {"state": "the surface after the step", "is": "a minimum", "lengths_Å": {"Ge46–H77": 1.54}, "stiff_vibrations_per_cm": [2036], "bonded_neighbours_Å": {"Ge46": "H77 1.54, Ge40 2.44, Ge39 2.44, Ge37 2.44", "H77": "Ge46 1.54"}, "hirshfeld_charges_e": {"Ge46": 0.05, "H77": -0.06}, "gap_eV": {"r²SCAN+rVV10": 1.49, "HSE06-D3(BJ)": 1.82}, "band_edges_from_the_vacuum_eV": {"r²SCAN+rVV10": {"highest_filled": -4.69, "lowest_empty": -3.2}, "HSE06-D3(BJ)": {"highest_filled": -4.87, "lowest_empty": -3.05}}, "dipole_e_Å": 0.0}, {"state": "the leaving gas", "is": "a molecule of GeH₂Cl₂", "lengths_Å": {"Ge72–Cl76": 2.14}, "stiff_vibrations_per_cm": [2172, 2194], "bonded_neighbours_Å": {"Ge72": "H74 1.52, H73 1.52, Cl76 2.14, Cl75 2.14", "Cl76": "Ge72 2.14"}, "hirshfeld_charges_e": {"Ge72": 0.38, "Cl76": -0.15}, "homo_lumo_gap_eV": {"r²SCAN+rVV10": 6.34, "HSE06-D3(BJ)": 7.19}}]}, "structures": {"about": "Positions in Å of the reacting groups and the atoms that hold them, with the vacuum along +z. The minima and saddles are r²SCAN+rVV10's. The slab is periodic in its plane, so two bonded atoms may be printed a cell apart.", "the path's start": "Ge37 1.99 8.09 14.09; Ge39 4.00 4.61 14.05; Ge40 6.01 8.09 14.04; Ge46 4.01 6.93 14.82; Ge72 4.18 6.88 17.24; H73 4.16 5.48 17.85; H74 5.34 7.69 17.81; Cl75 2.41 7.85 18.12; Cl76 3.98 11.04 18.57; H77 3.36 9.91 18.47", "the saddle": "Ge37 1.96 8.12 14.12; Ge39 4.01 4.55 14.04; Ge40 6.05 8.13 14.09; Ge46 4.02 6.91 14.66; Ge72 4.04 6.09 17.55; H73 4.18 4.66 17.04; H74 5.12 6.53 18.52; Cl75 2.09 6.20 18.40; Cl76 4.02 9.13 17.26; H77 4.05 7.29 16.41", "the path's end": "Ge37 2.00 8.08 14.06; Ge39 4.00 4.61 14.04; Ge40 6.00 8.08 14.04; Ge46 4.01 6.92 14.80; Ge72 4.25 6.88 19.24; H73 5.34 6.20 18.43; H74 4.40 6.87 20.75; Cl75 2.37 5.97 18.76; Cl76 4.15 8.93 18.62; H77 4.03 6.90 16.34"}, "run_times": ["relaxations with the learned potential PET-MAD and D3(BJ) (75 atoms): 45 s on 8 vCPUs (Intel Xeon).", "search for the step's paths with the learned potential PET-MAD and D3(BJ) (77 atoms): 1,031 s on 16 vCPUs (AMD EPYC).", "starts for a second search with the learned potential PET-MAD and D3(BJ) (77 atoms): 240 s on 8 vCPUs (AMD EPYC).", "searches for saddles and their ends with a learned potential, and not DFT (77 atoms): 37 s on one shared H100.", "single points on a second search's paths with the learned potential PET-MAD and D3(BJ) (77 atoms): 58 s on 4 vCPUs (AMD EPYC).", "search for the lowest product with the learned potential PET-MAD and D3(BJ) (77 atoms): 90 s on 16 vCPUs (AMD EPYC).", "first guesses at the step's saddles with the learned potential PET-MAD and D3(BJ) (77 atoms): 223 s on 16 vCPUs (AMD EPYC).", "relaxations with a learned potential, and not DFT (72 atoms): 24 s on one shared H100.", "checks of the proposed structures with the learned potential PET-MAD and D3(BJ) (77 atoms): 23 s on 8 vCPUs (AMD EPYC).", "single points of a molecule or a capped cluster in HSE06-D3(BJ), ωB97M-V, r²SCAN+rVV10, in a triple-zeta basis, in PySCF, 4 runs (2 to 17 atoms): 6 to 188 s each on 8 vCPUs (AMD EPYC, Intel Xeon).", "CCSD(T) of a molecule or a capped cluster in a triple-zeta basis, with MP2 in a quadruple-zeta one, in PySCF, 2 runs (14 to 17 atoms): 425 to 1,207 s each on 16 vCPUs (AMD EPYC).", "CCSD(T) of a molecule or a capped cluster in a triple-zeta basis, with MP2 in a quadruple-zeta one, in PySCF, 2 runs (2 to 5 atoms): 8 to 23 s each on 8 vCPUs (AMD EPYC).", "single points of a molecule or a capped cluster in HSE06-D3(BJ), ωB97M-V, r²SCAN+rVV10, in a triple-zeta basis, in PySCF, 3 runs (19 atoms): 135 to 196 s each on 16 vCPUs (AMD EPYC).", "CCSD(T) of a molecule or a capped cluster in a triple-zeta basis, with MP2 in a quadruple-zeta one, in PySCF, in which at least one calculation stopped for want of memory, 3 runs (19 atoms): 69 to 127 s each on 16 vCPUs (AMD EPYC).", "CCSD(T) of a molecule or a capped cluster in a triple-zeta basis, with MP2 in a quadruple-zeta one, in PySCF, 3 runs (19 atoms): 1,968 to 4,343 s each on 32 vCPUs (AMD EPYC)."]}